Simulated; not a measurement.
{"formula": "MgGe2Br6", "space_group": "C2/m", "property": "band gap", "method": {"name": "HSE06, without phonons or spin–orbit coupling, but for the values that name the coupling", "program": "dft", "known_error": "In our tests on 31 oxides and halides of Zn, Cd, Ga, In, Ge, Sn or Sb, HSE06's gap was nearly always narrower than the measured one, by 0.55 eV on average."}, "notes": ["HSE06's band edges were sought on its k-mesh, at points where the ground state's bands lie at or near their edges, and where its own levels pointed to a narrower gap. So a place that symmetry doesn't fix is usually taken from those bands, and is only rough.", "If this is a halide perovskite, its gap with the coupling is far too narrow: in our tests by 0.5 eV with germanium, and in static cubic cells by 1.1 to 2.1 with tin and 1.5 with lead.", "Coordinates of k are in the reciprocal axes of the conventional cell."], "structure": {"cell": {"a": 16.998, "b": 3.933, "c": 7.829, "beta": 101.75}, "sites": [["Mg", "2a", 0, 0, 0], ["Ge", "4i", 0.3347, 0, 0.6704], ["Br", "4i", 0.1594, 0, 0.0684], ["Br", "4i", 0.1603, 0, 0.5779], ["Br", "4i", 0.4991, 0, 0.7623]], "relaxed_in": "r²SCAN+rVV10", "starting_structure": "a calculated one from the Alexandria database"}, "values": {"band_gap_eV": 3.29, "gap_type": "indirect", "valence_top_at": "near k = (0.65, 0.09, 0.37)", "conduction_bottom_at": "zone-boundary point k = (1, 0, −0.5)", "least_direct_gap_eV": 3.46, "least_direct_gap_at": "near k = (1, 0, −0.43)", "band_gap_with_spin_orbit_eV": 3.26}, "ground_state": {"method": "r²SCAN+rVV10", "program": "dft", "energy_above_hull_meV_per_atom": 14, "band_gap_eV": 2.77, "magnetic_order": "none"}, "notes_on_the_results": {"notes": ["At their nearest, the two edges' k-points lie 0.24 Å⁻¹ apart.", "The gap with spin–orbit coupling is HSE06's, less the 0.03 eV that the coupling takes from the gap in r²SCAN on this structure."]}, "run_times": {"this_property": ["HSE06 single point with band energies (9 atoms, 36 k-points, bands at 6 k-points): 11 s on 16 vCPUs (AMD EPYC).", "r²SCAN single point, 2 runs (9 atoms): 3 s (36 k-points) and 6 s (160 k-points) on 4 vCPUs (AMD EPYC).", "r²SCAN single point with band energies, 3 runs (9 atoms, 36 k-points): from 4 s (bands at 11 k-points) to 18 s (bands at 89 k-points) on 4 vCPUs, summing to 34 s.", "r²SCAN+SOC single point with band energies (9 atoms, 36 k-points, with a search for the band edges over many further k-points): 7 s on 16 vCPUs (Intel Xeon).", "Together these used 7.7 vCPU-minutes.", "Of these, the runs added for a study of the band edges with spin–orbit coupling (methods run: r²SCAN, r²SCAN+SOC) used 4.7 vCPU-minutes.", "A calculation may also rest on runs that weren't added for it."]}}